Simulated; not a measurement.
{"material": "amorphous Hf₅₆Zr₄₄ oxide", "nominal_atomic_percent": {"Hf": 18.67, "O": 66.67, "Zr": 14.67}, "how_its_cells_were_made": "The learned potential PET-MAD-S 1.6 cooled 6 melts of about 102 atoms (starting temperature 4000 to 4400 K) at 89 to 98 K/ps, with its pressure corrected to DFT's, to 45% of their starting temperature, and then to 300 K in a few ps. VASP, in r²SCAN+rVV10 without spin, then relaxed each glass's atoms and volume at 0 K. Springs kept the hot anions from pairing. So fast a quench leaves more disorder than a real glass has, and the composition may really crystallise or unmix.", "cell": "Number 3 of 6. One cell's values scatter about the glass's.", "atoms_in_the_cell": {"Hf": 19, "O": 68, "Zr": 15}, "structure": {"method": "A learned potential's quench, last relaxed in r²SCAN+rVV10 by our DFT code.", "cubic_cell_side_angstrom": 10.795, "positions_angstrom": {"Hf": [[0.57, 0.93, 9.13], [9.62, 0.75, 5.79], [3.95, 3.77, 4.69], [10.63, 9.28, 3.44], [8.79, 9.81, 0.72], [2.17, 10.62, 1.5], [3.36, 6.13, 7.49], [6.08, 6.88, 9.49], [3.28, 9.6, 9.51], [7.5, 1.72, 3.21], [2.79, 6.73, 10.72], [10.2, 1.77, 1.29], [6.41, 2.43, 6.34], [5.49, 1.13, 0.17], [4.17, 3.81, 9.69], [10.17, 6.76, 5.46], [5.32, 8.65, 1.39], [8.59, 6.47, 2.36], [8.69, 4.95, 7.8]], "O": [[4.56, 8.16, 10.25], [6.42, 0.12, 3.77], [5.4, 4.7, 0.37], [4.49, 6.12, 4.24], [2.43, 4.48, 8.56], [2.96, 7.47, 6.03], [5.33, 6.53, 7.37], [7.2, 4.78, 2.39], [4.23, 5.87, 9.42], [0.76, 6.39, 10.39], [1.77, 1.86, 7.77], [10.73, 10.41, 1.62], [0.41, 3.84, 1.77], [9.35, 8.61, 9.98], [9.74, 0.54, 10.29], [4.71, 9.08, 3.27], [2.1, 0.29, 10.31], [0.31, 10.16, 5.43], [0.7, 2.53, 10.41], [7.86, 3.29, 7.6], [0.11, 2.37, 5.48], [6.88, 7.05, 3.54], [0.03, 7.5, 7.26], [7.16, 0.09, 10.34], [7.53, 5.44, 9.33], [5.27, 0.5, 6.23], [4.65, 0.36, 9.11], [0.94, 7.74, 4.6], [8.2, 6.15, 6.25], [9.09, 10.64, 3.89], [9.11, 5.4, 0.74], [6.44, 2.33, 1.58], [1.26, 1.53, 2.13], [3.78, 2.36, 0.17], [4.25, 3.98, 2.68], [2.72, 4.69, 6.12], [6.11, 8.51, 5.65], [8.45, 0.82, 1.66], [4.67, 2.9, 7.86], [5.76, 4.38, 5.77], [6.78, 8.46, 8.64], [9.55, 8.21, 1.94], [9.36, 2.68, 3.0], [3.18, 9.97, 7.52], [3.83, 7.07, 1.76], [9.85, 5.62, 3.64], [7.06, 0.94, 7.71], [1.86, 9.09, 2.76], [8.16, 9.97, 6.14], [2.03, 3.77, 3.74], [8.04, 1.99, 5.24], [3.0, 9.79, 4.99], [4.26, 10.27, 0.75], [3.33, 1.96, 5.45], [7.14, 9.29, 1.89], [10.68, 4.85, 5.91], [0.85, 9.8, 8.39], [5.57, 2.36, 4.37], [3.55, 1.08, 2.59], [10.47, 4.41, 8.52], [9.14, 8.08, 4.38], [9.77, 1.21, 7.8], [6.37, 2.67, 9.86], [2.57, 4.72, 0.43], [1.93, 8.65, 0.06], [6.49, 6.99, 0.78], [9.0, 3.01, 10.62], [2.47, 7.58, 8.65]], "Zr": [[5.34, 5.62, 2.29], [7.34, 4.05, 0.47], [6.54, 9.83, 7.24], [2.54, 3.14, 1.78], [1.64, 9.03, 6.5], [3.69, 1.19, 7.37], [4.4, 0.4, 4.24], [8.16, 1.56, 9.22], [0.04, 4.5, 10.68], [0.25, 8.06, 9.29], [0.0, 3.76, 3.95], [6.2, 6.38, 5.53], [3.14, 7.98, 4.01], [7.39, 9.18, 4.15], [1.16, 3.72, 7.1]]}}, "density": {"method": "The volume that VASP's r²SCAN+rVV10 gave after the learned potential's quench.", "known_error": "It was 4% from the measured density (root mean square) in 45 oxide glasses and dense films.", "g_per_cm3": 7.72}, "thermal_conductivity": {"method": "Calculated by the harmonic theory of Allen and Feldman, in r²SCAN+rVV10 without spin, by our plane-wave PAW DFT code. That relaxed the cell's atoms again at its volume, to 0.003 eV/Å, and found its force constants by perturbation theory, at 500 eV and Γ. They were interpolated to 4×4×4 wavevectors, with the long-ranged forces of the Born charges. A mode's diffusivity sums its couplings to the others by the heat flux, and we gave that sum's delta function a Gaussian's standard deviation of 1.1 meV, which is four spacings of the lower half of the modes. The modes have Bose–Einstein statistics, and the structure is frozen at every temperature. Anharmonicity, the long free paths of sound waves, any electrons' heat and a film's interfaces are left out.", "known_error": "It usually reads low, and it failed its check on films. For about 55 bulk oxide glasses at room temperature, it gave a median 0.8 of the measured value, and 0.65 to 1.1 for eight in ten. About a quarter of those were measured as diffusivities, which we multiplied by our own heat capacities. For 19 oxide and nitride films the median was 0.8 too, but that range was 0.5 to 1.6, and it predicted the changes between one laboratory's films no better than assuming none. In–Zn and In–Ga–Zn oxides read 0.45 to 0.75, and no oxide of Hf or Zr could be checked. Other temperatures are nearly unchecked, and the cold values can be much lower still, as Si₃N₄'s was at 100 K.", "at_300_k_w_per_m_k": 0.895, "along_x_y_and_z_at_300_k_w_per_m_k": [0.842, 0.895, 0.949], "by_temperature_w_per_m_k": {"100 K": 0.42, "150 K": 0.598, "200 K": 0.731, "250 K": 0.827, "300 K": 0.895, "400 K": 0.98, "500 K": 1.03, "600 K": 1.06}}, "dielectric_response": {"method": "Perturbation theory in r²SCAN+rVV10 by our DFT code, on a shifted 2×2×2 mesh, with the ions' part from the harmonic modes at Γ. One soft mode can dominate that part in a cell.", "known_error": "These weren't themselves checked against measurements. In 356 oxide cells both constants were a median 2% above those of a method in VASP, whose static constant erred by about 25% against measured oxides. That one was 1.6 to 1.8 times too high for five of nine films with much La or Zr, and only 0.4 to 0.6 of the four highest measured constants, those of Nb₂O₅, SrTa₂O₆, LaLuO₃ and a bismuth borate.", "electronic_dielectric_constant": 4.58, "static_dielectric_constant": 23.3, "mean_born_charges_e": {"Hf": 5.05, "O": -2.55, "Zr": 5.17}}, "run_times": ["r²SCAN+rVV10 relaxation, perturbation theory with a field and Allen–Feldman sums in our DFT code (102 atoms): 628 s on 16 vCPUs (AMD EPYC)."]}